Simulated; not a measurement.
{"formula": "BiSBr", "space_group": "Pnma", "property": "the gap, split-off energies, and Rashba and valley splittings of an insulator", "method": {"name": "a study of the band edges with spin–orbit coupling, starting from the crystal as relaxed in r²SCAN+rVV10", "program": "dft", "settings": {"functional": "r2SCAN"}, "run_in": "r²SCAN with spin–orbit coupling", "as_run": ["The DFT code calculated the crystal again in r²SCAN with spin–orbit coupling, self-consistently and with no atom moved."], "in_general": "The DFT code finds the band edges self-consistently with spin–orbit coupling, on the ground state's structure. A Rashba or other linear coefficient is half the slope at which the spins' branches part, from where time reversal joins them. In r²SCAN, split-off energies lie typically 5% under the measurements in Carrier and Wei (arXiv:cond-mat/0403409). One giant Rashba splitting matches Sakano's photoemission (arXiv:1205.3005). The gaps are too narrow. The DFT code gives the levels and spins. Our own scripts take their differences and slopes, and take the crystal field out of a split-off energy by Hopfield's model."}, "notes": ["The DFT code calculated the crystal again in r²SCAN with spin–orbit coupling, self-consistently and with no atom moved.", "The crystal has an inversion, which with time reversal keeps every level twofold, so no band's spins are split."], "values": {"band_gap_with_spin–orbit_coupling_in_r²SCAN_in_eV": 1.68, "split-off_energy_of_the_valence_edge_in_r²SCAN_in_eV": null, "spin_splitting_at_the_valence_edge_in_r²SCAN_in_meV": 0, "linear_coefficient_of_the_valence_edge's_spin_splitting_in_r²SCAN_in_eV_Å": 0, "share_of_Rashba's_pattern_in_the_valence_edge's_spins_in_r²SCAN_in_%": 0, "share_of_the_valence_edge's_spins_on_one_axis_in_r²SCAN_in_%": null, "overall_share_of_the_valence_edge's_spins_on_one_axis_in_r²SCAN_in_%": null, "split-off_energy_of_the_conduction_edge_in_r²SCAN_in_eV": null, "spin_splitting_at_the_conduction_edge_in_r²SCAN_in_meV": 0, "linear_coefficient_of_the_conduction_edge's_spin_splitting_in_r²SCAN_in_eV_Å": 0, "share_of_Rashba's_pattern_in_the_conduction_edge's_spins_in_r²SCAN_in_%": 0, "share_of_the_conduction_edge's_spins_on_one_axis_in_r²SCAN_in_%": null, "overall_share_of_the_conduction_edge's_spins_on_one_axis_in_r²SCAN_in_%": null, "valley_splitting_of_the_valence_edge_in_r²SCAN_in_meV": 0}, "structure": {"cell": {"a": 8.23, "b": 4.06, "c": 9.821}, "sites": [["Bi", "4c", 0.1366, 0.25, 0.132], ["S", "4c", 0.3344, 0.25, 0.4483], ["Br", "4c", 0.0106, 0.25, 0.6742]], "relaxed_in": "r²SCAN+rVV10", "starting_structure": "a calculated one from the Materials Project"}, "notes_on_the_results": {"notes": ["Band gap with the coupling: 1.68 eV, indirect, from a point near k = (0, 0.18, 0) to Γ, against 2.30 eV without it. At the conduction edge's k-point the direct gap is only 40 meV wider. Here k is in the reciprocal axes of the conventional cell.", "Without the coupling, neither edge is a threefold level that lies clear of the other bands, so no split-off energy is given."]}, "run_times": {"this_calculation": ["r²SCAN single point, 2 runs (12 atoms): 8 s (36 k-points) and 16 s (126 k-points) on 4 vCPUs (Intel Xeon).", "r²SCAN single point with band energies (12 atoms, 36 k-points, bands at 69 k-points): 6 s on 16 vCPUs (AMD EPYC).", "r²SCAN single point with band energies, 2 runs (12 atoms, 36 k-points): 11 s (bands at 14 k-points) and 23 s (bands at 34 k-points) on 4 vCPUs (Intel Xeon).", "r²SCAN+SOC single point with band energies (12 atoms, 36 k-points, with a search for the band edges over many further k-points): 3.6 min on 16 vCPUs (AMD EPYC).", "Together these used 63 vCPU-minutes."]}}